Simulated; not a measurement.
{"title": "Selective deposition: MoCl₅ [molybdenum pentachloride] on a layer of the inhibitor SiMe₃(NMe₂) [(dimethylamino)trimethylsilane] on bare C54-TiSi₂(001)", "layer": {"each_molecule_binds_by": "SiMe₃(NMe₂) → SiC₅H₁₄N* + H*", "molecules_in_the_full_cell": 2, "molecules_per_nm2": 1.3, "note": "The layer is taken as given here, whether or not it would form and last at a process's temperature."}, "notation": "A star marks what is bound to the surface, and an inhibitor's group is written as its formula in square brackets.", "series": [{"series": "Selective deposition: MoCl₅ [molybdenum pentachloride] on a layer of SiMe₃(NMe₂) [(dimethylamino)trimethylsilane] on each surface", "what_changes": "the surface"}, {"series": "Selective deposition: each precursor on a layer of SiMe₃(NMe₂) [(dimethylamino)trimethylsilane] on bare C54-TiSi₂(001)", "what_changes": "the precursor"}, {"series": "Selective deposition: MoCl₅ [molybdenum pentachloride] on a layer of each inhibitor on bare C54-TiSi₂(001)", "what_changes": "the inhibitor"}], "method": {"slab": "The slab was cut from the bulk crystal, with 4 atomic layers. The lowest 2 are held at the bulk's places. Learned potentials proposed the layer's packing. For this record DFT relaxed all but the 48 held atoms of the slab's 140 (Ti₃₂Si₆₆C₁₀H₃₀N₂), in a periodic cell of 12.55 by 12.62 Å at 98° (1.57 nm²) that is 25 Å high. Those atoms and that height are the full layer's.", "dft": "Plane-wave PAW DFT, with a cutoff of 510 eV (around which the plane waves fade out), a 2×2 mesh of k-points shifted from Γ by 0.5 and 0.5 of a step, Gaussian smearing of 0.2 eV and a dipole correction. Each gas is one molecule in a box, at the same cutoff. Structures were converged on r²SCAN+rVV10's own forces, to 0.05 eV/Å, or at worst 0.1, unless a doubt says otherwise, by our optimiser, in which a learned potential only chooses the next point. Each energy is then a single point with a search for lower electronic states, magnetic ones included. The values in optB88-vdW and rev-vdW-DF2 are such single points on r²SCAN+rVV10's structures, and not those methods' own minima or saddles.", "search": "The structures were proposed by the potential PET-MAD (PET-MAD-S 1.6, learned from r²SCAN without spin), with D3(BJ) added. For binding, the whole precursor was dropped on the layer from up to 32 starts, and the lowest were briefly annealed with the layer. A reaction's own start counts as bound too, unless the potential's way in to it has a hump that would hinder it. A lower start behind such a hump is noted, or listed as a reaction if it binds by over 1.8 eV. Each search's energies count from the lowest, in DFT, of a few forms of the layer alone, among them any lower one that it had itself made. These reactions were searched, unless a note says otherwise: the sort that is fastest on the clean face and up to two others, at the roomiest places that the layer leaves, and the likeliest of a few sorts of attack on the inhibitor. For each, the precursor was lowered into the layer from up to 32 starts, held with its bonds half made, and annealed. The lowest structures were climbed to saddles, or scanned along those bonds. Where the top was low, the precursor was also drawn back out by stages, to look for a higher point on its way in. DFT then converged the best path's top and its products, but didn't follow the path between them. A saddle has a negative curvature in DFT along the reacting bonds, and may have soft unstable motions besides. Where none was reached, the top is a structure that springs held, without the springs' energy, which can lie above or below the true saddle. Where the way in has a top too, the values are for the one whose free energy at 500 K is estimated to be higher, and each rate takes whichever is higher by its own method and temperature. A second learned potential also annealed some of the best structures, and its structure is used where DFT found that clearly lower. A lower pose or path, or another reaction altogether, may exist.", "warnings": "The optimiser's points go through the program's interface for dynamics, which can warn of a trajectory's energy whenever the search jumps to an unrelated structure. A real change of electronic state at a given structure shows against its single point, and is then listed as a doubt.", "states": "All of these are r²SCAN+rVV10's, unless a key names another method. An atom's number is its place in the cell, and a bonded neighbour is any atom within about 1.3 times the sum of the covalent radii, which at a saddle can be a mere contact. Energies count from the surface before the step, with any arriving gas far away. Atoms' moments are Hirshfeld's. The dipole is the whole cell's, and is positive where its positive end is on top. The room above a site is the mean distance to the inhibitors' nearest heavy atom from points 1.5, 3 and 4.5 Å above it, each counted up to 6 Å. Positions are those of the precursor and the atoms that hold it, with the vacuum along +z.", "rates": "Rates are by transition-state theory, from each named method's energies on r²SCAN+rVV10's structures, with a value for each temperature. The spread is the range of the methods' logarithms. rev-vdW-DF2 and optB88-vdW are close kin, so their agreement shows little. Gases are ideal, with their translation, rigid rotation, symmetry number and spin. Vibrations from the clean face are r²SCAN+rVV10's harmonic ones for the same sort of state without the inhibitor, so they leave out any entropy that crowding takes. Estimated vibrations come from a rule of ours, which turns a gas's rigid motions into soft vibrations and is fitted to calculated ones, so their prefactors are only typical ones. On 919 calculated states, most of them outside that fit, it misses the free energy's thermal part by 12% on average (about 13-fold in a rate at 280 °C), and by far more with bulky ligands, so it's shifted to match a like calculated state where there is one. Every site is taken to cover 0.2 nm², to match the calculated one, to ignore its neighbours and to trap each molecule that strikes it while it's empty. Desorption follows from that by detailed balance. “At once” marks a constant over kT/h, about 10¹³ s⁻¹, where this theory fails and no spread is given. A reaction's rate is how fast an unreacted site is converted for good, if that were its only reaction. A product can fall back until its by-product leaves, or until a further step uses it up, which is assumed to take a second. Only the time that a site spends unreacted is counted, so a rate can exceed that step's. A reaction with no barrier, whose product lies below the bound molecule, is taken straight from the gas, with no wait as that molecule, so its rate is an upper limit. The rate includes the wait for a molecule, so it can't exceed the collisions, and methods that all reach that limit may still differ on the barrier. Tunnelling, other conformers and a weakly bound molecule's free gliding are left out, so the spread isn't the whole error. These are single steps on an ideal face, and not rates of growth."}, "known_errors": ["This method's transition states missed our check against measurements: r²SCAN+rVV10 put 18 of 19, mostly of small molecules on silicon and metals, lower against the gas than experiments do, and was off by 0.38 eV on average (76% of their mean size, or 3.7 decades in a rate at 250 °C), and rev-vdW-DF2 by 0.30 eV (59%). A second check judged r²SCAN+rVV10's mean errors by pass marks that we fixed beforehand. Its measurements are mostly of small molecules, and its desorptions mostly of weakly bound ones, near 200 K. The 55 free-energy barriers to desorption from metals were 22% off, mostly too high, which passes, but is no better than guessing one value for all (rev-vdW-DF2 was 30% off, mostly too low, and misses). Without Au and Ag r²SCAN+rVV10's error is 32%, which would miss. The 31 on bare oxides and graphite were 18% off, which passes (rev-vdW-DF2 was 29% off, and misses). The 20 prefactors of desorption were 1.5 decades off, mostly too high, which only just passes, but is no better than guessing one value for all. The 16 free-energy barriers to a first reaction on metals were 26% off, mostly too low, which misses (rev-vdW-DF2 was 26% off, mostly too low, and misses). The 14 free-energy barriers to a layer's decomposition on metals were 51% off, mostly too high, which misses, and is no better than guessing one value for all (rev-vdW-DF2 was 50% off, and misses). The worst was four times too high, in a perfect layer that left its fragments no free site, and 3 more layers gave no value. The 10 chances that a precursor reacts at a collision were 4.2 decades off, too high in 8, which misses, and is no better than guessing one value for all (rev-vdW-DF2 was 4.0 decades off, too high in 8, and misses). About half of those references are our estimates from the dose that saturates a face, whereas the calculation is for its best site. The 12 chances that H₂ or CH₄ reacts at a collision with a metal were 1.6 decades off, too high in 12, which passes (rev-vdW-DF2 was 1.0 decades off, too high in 10, and passes). The 43 full layers' densities were 27% off, which misses. On metals the outcome was right for 42 of 43 molecules that react on heating, and 18 of 27 that leave whole, which misses. Another 5 of its slowest cases hadn't ended. No rate was checked for a precursor of Mo, Ru or Hf, on a native oxide, or for any precursor on a layer.", "The layer is one packing in a small periodic cell, on an ideal slab, and a missing molecule repeats in every cell. A real layer has a range of gaps, and boundaries and dirt, and can spread aside to make room. A co-reactant can also change it, as by hydrolysing a silane's remaining ligands. So these numbers don't say whether a real film grows. No barrier in a layer has been checked against a measurement.", "Forty cases on layers were searched again, from another seed and with twice the effort. In r²SCAN+rVV10, 76 bound states moved by 0.06 eV on average (5% of the binding), and three were lower by 0.2 to 0.9 eV. 126 reactions' tops moved by 0.15 eV (13% of their mean distance from the gas's level): 12 were lower by 0.2 to 1.3 eV, and 14 higher by 0.2 to 1.0. So the fastest rate at 250 °C moved over a hundredfold on 17 of 75 faces. Both searches share their potentials and their rules for sites, and can miss the same path.", "Outside the rates, energies are electronic ones, extrapolated to no smearing, with no zero-point, thermal or entropy terms and no spin–orbit coupling. They hold for this slab and coverage, and the slab's size wasn't varied for this case.", "These are calculated steps on ideal slabs, and no forecast of whether or where a film grows, even where the methods agree. A rule that we built on such steps called 22 of 50 published cases of selective deposition rightly (44%), where always saying “no selectivity” gets 25.", "The TiSi₂(001) slab isn't in its lowest form. The values here count from the slab as it was prepared, unless they say otherwise. We didn't test whether a state has taken a lower form."], "on_the_full_layer": {"the_layer_alone": {"room_above_the_roomiest_site_Å": 4.3, "work_function_eV": 2.77, "dipole_e_Å": 0.97}, "binding": {"doubts": ["Some of these results are doubtful; see the notes after them."], "value": {"quantity": "adsorption energy of the whole precursor, which is negative where it binds", "eV": {"r²SCAN+rVV10": -7.7, "optB88-vdW": -7.43, "rev-vdW-DF2": -7.3}, "agreement": "The slab's 3 methods with dispersion agree on the sign, and span 0.40 eV, or 5% of r²SCAN+rVV10's value."}, "held_by": "bonding of its Mo to the face's Si, bonding of its Cl to the face's Ti and bonding of its Cl to the face's Si", "shortest_distances_Å": {"its Cl to the face's Ti": 2.36, "its Mo to the face's Si": 2.51}, "height_of_its_Mo_above_the_undisturbed_layer's_highest_heavy_atom_Å": -2.8, "bader_charge_of_the_bound_molecule_e": -2.04, "notes_on_the_results": {"doubts": ["The search moved inhibitors by up to 1.6 Å across the face, and the energies include that. No barrier to those moves was calculated, so the layer may block more than this shows."]}}, "reactions": [{"sort": "scission of its Mo–Cl bond", "equation": "MoCl₅ → MoCl₄* + Cl*, where the product has changes beyond this equation (1 more Cl parted from the Mo)", "outcome": "DFT converged a saddle, which in the learned potential leads from the whole precursor to the products.", "doubts": ["Some of these results are doubtful; see the notes after them."], "values": [{"quantity": "energy of the saddle, from the layer and the gas apart", "eV": {"r²SCAN+rVV10": -7.51, "optB88-vdW": -7.25, "rev-vdW-DF2": -7.1}, "agreement": "The slab's 3 methods with dispersion agree on the sign, and span 0.41 eV, or 5% of r²SCAN+rVV10's value."}, {"quantity": "barrier, from the bound precursor to the saddle", "eV": {"r²SCAN+rVV10": 0.2, "optB88-vdW": 0.18, "rev-vdW-DF2": 0.21}, "agreement": "The slab's 3 methods with dispersion span 0.03 eV, or 15% of r²SCAN+rVV10's value."}, {"quantity": "that top less the same reaction's on the clean face, each from its own reactants apart, in its own cell and at its own best site, which needn't be the same one", "eV": {"r²SCAN+rVV10": -0.25, "optB88-vdW": -0.45, "rev-vdW-DF2": -0.29}, "agreement": "The slab's 3 methods with dispersion agree on the sign, and span 0.20 eV, or 80% of r²SCAN+rVV10's value."}, {"quantity": "reaction energy with all the products on the surface, from the layer and the gas apart", "eV": {"r²SCAN+rVV10": -7.82, "optB88-vdW": -7.44, "rev-vdW-DF2": -7.25}, "agreement": "The slab's 3 methods with dispersion agree on the sign, and span 0.57 eV, or 7% of r²SCAN+rVV10's value."}], "states": [{"state": "the reaction's top", "energy_eV": -7.51, "lengths_Å": {"Mo141–Cl143": 3.39, "Mo141–Si95": 2.5, "Cl143–Ti74": 2.4}, "height_of_its_Mo_above_the_undisturbed_layer's_highest_heavy_atom_Å": -2.7, "bonded_neighbours_Å": {"Ti74": "H118 1.95, Cl143 2.40, 8 Si at 2.57 to 3.02", "Si95": "Si71 2.42, Si84 2.62, Si88 2.72, Mo141 2.50, Ti51 2.52, Ti80 2.61, Ti75 2.69, Ti79 2.82", "Mo141": "Cl142 2.40, Cl145 2.43, Cl146 2.43, Cl144 2.62, Si95 2.50, Si88 2.53", "Cl143": "Ti74 2.40"}, "bader_charges_e": {"Ti74": 1.42, "Si95": -0.41, "Mo141": 1.1, "Cl143": -0.66}, "moments_muB": {"cell": 1.22, "Ti74": 0.01, "Si95": 0.0, "Mo141": 1.17, "Cl143": 0.01}, "work_function_eV": 4.04, "dipole_e_Å": -0.15}, {"state": "the products on the surface", "energy_eV": -7.82, "lengths_Å": {"Mo141–Cl143": 3.65, "Mo141–Si95": 2.48, "Cl143–Ti74": 2.34}, "height_of_its_Mo_above_the_undisturbed_layer's_highest_heavy_atom_Å": -2.8, "bonded_neighbours_Å": {"Ti74": "H118 1.98, Cl143 2.34, 8 Si at 2.58 to 3.03", "Si95": "Si71 2.46, Si84 2.63, Si88 2.79, Mo141 2.48, Ti51 2.56, Ti80 2.63, Ti75 2.73, Ti79 2.79", "Mo141": "Cl142 2.40, Cl145 2.43, Cl146 2.43, Si88 2.46, Si95 2.48", "Cl143": "Ti74 2.34"}, "bader_charges_e": {"Ti74": 1.43, "Si95": -0.46, "Mo141": 0.96, "Cl143": -0.65}, "moments_muB": {"cell": 1.91, "Ti74": 0.02, "Si95": 0.02, "Mo141": 1.73, "Cl143": 0.02}, "work_function_eV": 4.15, "dipole_e_Å": -0.25}], "positions_Å": {"the reaction's top": "Ti74 2.30 11.69 12.55; Ti75 -3.08 5.54 12.46; Ti79 1.35 7.03 12.46; Ti80 -2.22 10.12 12.48; Si88 0.54 9.55 12.42; Si95 -1.40 7.65 12.31; Mo141 -0.49 8.49 14.48; Cl142 -0.40 8.56 16.88; Cl143 1.54 11.19 14.76; Cl144 -2.06 6.40 14.69; Cl145 -2.25 10.13 14.85; Cl146 1.41 7.01 14.82"}, "notes_on_the_results": {"doubts": ["The search moved inhibitors by up to 1.6 Å across the face, and the energies include that. No barrier to those moves was calculated, so the layer may block more than this shows.", "Bonds that the equation doesn't show have changed in the products on the surface (Mo141–Cl144 parted), and its energy includes that."]}}], "not_searched": ["No further reaction was searched, since in the learned potential the precursor reacts freely with the face itself."], "note_on_the_rates": "The bound precursor hardly leaves at these temperatures, so its metal is taken up however slowly it then reacts.", "rates": {"celsius": [250, 400, 550], "gas_pressure_Pa": 10, "log10_collisions_with_a_site_per_second": [4.1, 4.1, 4.0], "the_whole_molecule": {"vibrations": "estimated", "entropy_of_adsorption_J_per_mol_K_at_400_C_and_1_bar": -220, "desorption": {"log10_prefactor_per_second_at_400_C": 19.4, "arrhenius_activation_energy_eV_at_400_C": {"r²SCAN+rVV10": 7.61, "rev-vdW-DF2": 7.22, "optB88-vdW": 7.34}, "log10_rate_constant_per_second": {"r²SCAN+rVV10": [-54.0, -37.6, -27.3], "rev-vdW-DF2": [-50.2, -34.7, -24.8], "optB88-vdW": [-51.4, -35.6, -25.6], "spread": [3.8, 2.9, 2.5]}}, "log10_share_of_sites_taken_if_it_did_not_react": {"r²SCAN+rVV10": [0.0, 0.0, 0.0], "rev-vdW-DF2": [0.0, 0.0, 0.0], "optB88-vdW": [0.0, 0.0, 0.0], "spread": [0.0, 0.0, 0.0]}}, "reactions": [{"equation": "MoCl₅ → MoCl₄* + Cl*, where the product has changes beyond this equation (1 more Cl parted from the Mo)", "note": "By r²SCAN+rVV10 at 250 °C its product mostly falls back, so its rate rests on the assumed further step, and would be higher if that is quicker.", "vibrations": "from the clean face and estimated", "over_its_transition_state_from_the_bound_molecule": {"log10_prefactor_per_second_at_400_C": 13.2, "arrhenius_activation_energy_eV_at_400_C": {"r²SCAN+rVV10": 0.25, "rev-vdW-DF2": 0.27, "optB88-vdW": 0.24}, "log10_rate_constant_per_second": {"r²SCAN+rVV10": [10.8, 11.3, 11.7], "rev-vdW-DF2": [10.7, 11.2, 11.6], "optB88-vdW": [10.9, 11.4, 11.8], "spread": [0.2, 0.2, 0.2]}}, "log10_reverse_rate_constant_per_second": {"r²SCAN+rVV10": [8.3, 8.9, 9.4], "rev-vdW-DF2": [9.8, 10.1, 10.3], "optB88-vdW": [9.4, 9.8, 10.1], "spread": [1.5, 1.2, 0.9]}, "log10_rate_of_first_reaching_its_product_per_site_per_second": {"r²SCAN+rVV10": [4.1, 4.1, 4.0], "rev-vdW-DF2": [4.1, 4.1, 4.0], "optB88-vdW": [4.1, 4.1, 4.0], "spread": [0.0, 0.0, 0.0]}, "log10_rate_per_site_per_second": {"r²SCAN+rVV10": [2.5, 2.4, 2.3], "rev-vdW-DF2": [0.9, 1.1, 1.2], "optB88-vdW": [1.5, 1.6, 1.7], "spread": [1.6, 1.3, 1.1]}}]}}, "on_the_layer_with_one_molecule_missing": {"the_layer_alone": {"room_above_the_roomiest_site_Å": 6.0, "work_function_eV": 3.16, "dipole_e_Å": 0.63}, "binding": {"origin": "It was proposed on the full layer, and DFT began from that layer's structures less the missing molecule, since the search here had found nothing as low.", "doubts": ["Some of these results are doubtful; see the notes after them."], "value": {"quantity": "adsorption energy of the whole precursor, which is negative where it binds", "eV": {"r²SCAN+rVV10": -7.35, "optB88-vdW": -7.0, "rev-vdW-DF2": -6.94}, "agreement": "The slab's 3 methods with dispersion agree on the sign, and span 0.41 eV, or 6% of r²SCAN+rVV10's value."}, "held_by": "bonding of its Mo to the face's Si, bonding of its Cl to the face's Ti and bonding of its Cl to the face's Si", "shortest_distances_Å": {"its Cl to the face's Ti": 2.35, "its Mo to the face's Si": 2.51}, "height_of_its_Mo_above_the_undisturbed_layer's_highest_heavy_atom_Å": -2.8, "bader_charge_of_the_bound_molecule_e": -1.96, "notes_on_the_results": {"doubts": ["The precursor binds less strongly here than on the full layer. That layer's pose was tried here too, less the missing molecule, and did worse than there.", "The search moved inhibitors by up to 1.6 Å across the face, and the energies include that. No barrier to those moves was calculated, so the layer may block more than this shows."]}}, "reactions": [{"sort": "scission of its Mo–Cl bond", "equation": "MoCl₅ → MoCl₄* + Cl*, where the product has changes beyond this equation (1 more Cl parted from the Mo)", "outcome": "The learned potential found no barrier to the change of bonds, and DFT didn't test that.", "doubts": ["Some of these results are doubtful; see the notes after them."], "values": [{"quantity": "reaction energy with all the products on the surface, from the layer and the gas apart", "eV": {"r²SCAN+rVV10": -8.36, "optB88-vdW": -7.95, "rev-vdW-DF2": -7.82}, "agreement": "The slab's 3 methods with dispersion agree on the sign, and span 0.54 eV, or 6% of r²SCAN+rVV10's value."}], "states": [{"state": "the products on the surface", "energy_eV": -8.36, "lengths_Å": {"Mo119–Cl121": 4.33, "Cl121–Ti73": 2.26}, "height_of_its_Mo_above_the_undisturbed_layer's_highest_heavy_atom_Å": -2.7, "other_changes_among_the_surface's_own_bonds": "Si88–Si90 formed", "bonded_neighbours_Å": {"Ti73": "Cl121 2.26, 8 Si at 2.62 to 2.89", "Mo119": "Cl124 2.36, Cl120 2.45, Cl123 2.45, Si85 2.41, Si89 2.51", "Cl121": "Ti73 2.26"}, "bader_charges_e": {"Ti73": 1.42, "Mo119": 0.93, "Cl121": -0.63}, "moments_muB": {"cell": 1.8, "Ti73": 0.02, "Mo119": 1.64, "Cl121": 0.0}, "work_function_eV": 4.59, "dipole_e_Å": -0.63}], "positions_Å": {"the products on the surface": "Ti73 0.51 2.33 12.56; Ti75 -3.12 5.44 12.49; Ti77 4.84 3.85 12.55; Ti78 -3.99 0.82 12.50; Si85 -4.96 3.34 12.47; Si89 -2.21 2.94 12.45; Mo119 -3.65 3.18 14.49; Cl120 -2.84 5.46 14.84; Cl121 0.59 2.33 14.82; Cl122 -7.77 3.82 14.82; Cl123 -3.97 0.77 14.86; Cl124 -4.50 3.42 16.68"}, "notes_on_the_results": {"doubts": ["Bonds that the equation doesn't show have changed in the products on the surface (Mo119–Cl122 parted), and its energy includes that."]}}, {"sort": "the reaction of a pose as DFT relaxed it", "equation": "MoCl₅ → its products* (Mo–Cl parted)", "outcome": "A pose that the learned potential had reached from the gas, with springs keeping the precursor whole, reacted as DFT relaxed it. No barrier before that pose was searched for.", "values": [{"quantity": "reaction energy with all the products on the surface, from the layer and the gas apart", "eV": {"r²SCAN+rVV10": -8.48, "optB88-vdW": -8.05, "rev-vdW-DF2": -7.94}, "agreement": "The slab's 3 methods with dispersion agree on the sign, and span 0.54 eV, or 6% of r²SCAN+rVV10's value."}], "states": [{"state": "the products on the surface", "energy_eV": -8.48, "height_of_its_Mo_above_the_undisturbed_layer's_highest_heavy_atom_Å": -2.8, "bonded_neighbours_Å": {"Mo119": "H118 1.73, Cl122 2.34, Cl121 2.41, Cl123 2.45, Si81 2.42, Si94 2.50"}, "bader_charges_e": {"Mo119": 0.98}, "moments_muB": {"cell": 0.76, "Mo119": 0.88}, "work_function_eV": 4.44, "dipole_e_Å": -0.51}]}], "not_searched": ["No further reaction was searched, since in the learned potential the precursor reacts freely with the face itself."], "note_on_the_rates": "The bound precursor hardly leaves at these temperatures, so its metal is taken up however slowly it then reacts.", "rates": {"celsius": [250, 400, 550], "gas_pressure_Pa": 10, "log10_collisions_with_a_site_per_second": [4.1, 4.1, 4.0], "the_whole_molecule": {"vibrations": "estimated", "entropy_of_adsorption_J_per_mol_K_at_400_C_and_1_bar": -183, "desorption": {"log10_prefactor_per_second_at_400_C": 17.4, "arrhenius_activation_energy_eV_at_400_C": {"r²SCAN+rVV10": 7.21, "rev-vdW-DF2": 6.8, "optB88-vdW": 6.85}, "log10_rate_constant_per_second": {"r²SCAN+rVV10": [-52.0, -36.5, -26.7], "rev-vdW-DF2": [-48.1, -33.5, -24.2], "optB88-vdW": [-48.6, -33.9, -24.5], "spread": [3.9, 3.0, 2.5]}}, "log10_share_of_sites_taken_if_it_did_not_react": {"r²SCAN+rVV10": [0.0, 0.0, 0.0], "rev-vdW-DF2": [0.0, 0.0, 0.0], "optB88-vdW": [0.0, 0.0, 0.0], "spread": [0.0, 0.0, 0.0]}}, "reactions": [{"equation": "MoCl₅ → MoCl₄* + Cl*, where the product has changes beyond this equation (1 more Cl parted from the Mo)", "note": "No barrier was found on the path to its product, so its rate is an upper limit.", "vibrations": "from the clean face and estimated", "log10_chance_that_a_colliding_molecule_reacts_before_it_leaves": {"r²SCAN+rVV10": [0.0, 0.0, 0.0], "rev-vdW-DF2": [0.0, 0.0, 0.0], "optB88-vdW": [0.0, 0.0, 0.0], "spread": [0.0, 0.0, 0.0]}, "log10_rate_per_site_per_second_if_it_were_the_only_reaction": {"r²SCAN+rVV10": [4.1, 4.1, 4.0], "rev-vdW-DF2": [4.1, 4.1, 4.0], "optB88-vdW": [4.1, 4.1, 4.0], "spread": [0.0, 0.0, 0.0]}}, {"equation": "MoCl₅ → its products* (Mo–Cl parted)", "note": "No barrier was found on the path to its product, so its rate is an upper limit.", "vibrations": "estimated", "log10_rate_per_site_per_second_if_it_were_the_only_reaction": {"r²SCAN+rVV10": [4.1, 4.1, 4.0], "rev-vdW-DF2": [4.1, 4.1, 4.0], "optB88-vdW": [4.1, 4.1, 4.0], "spread": [0.0, 0.0, 0.0]}}]}}, "notes_on_the_results": {"doubts": ["This four-layer slab takes a slight (2×1) distortion, which is calculated and not a measured one."]}, "run_times": ["annealing of the layer with the learned potential PET-MAD and D3(BJ), 2 runs (118 to 140 atoms): 194 to 233 s each on 16 vCPUs (AMD EPYC, Intel Xeon).", "search for the precursor's poses on the layer with the learned potential PET-MAD and D3(BJ), 2 runs (124 to 146 atoms): 484 to 521 s each on 16 vCPUs (AMD EPYC).", "search for the precursor's reaction in the layer with the learned potential PET-MAD and D3(BJ), 2 runs (124 to 146 atoms): 1,156 to 1,446 s each on 16 vCPUs (AMD EPYC).", "r²SCAN+rVV10 relaxation of a molecule in the DFT code, with the learned potential PET-MAD choosing the steps (6 atoms): 102 s on 8 vCPUs (AMD EPYC).", "r²SCAN+rVV10 single point of a molecule in the DFT code, with a search for lower electronic states (6 atoms): 49 s on 8 vCPUs (AMD EPYC).", "r²SCAN+rVV10 relaxation, with the learned potential PET-MAD choosing the steps, 12 runs (118 to 146 atoms): 65 to 2,261 s each on 16 vCPUs (AMD EPYC).", "anneals by molecular dynamics, and relaxations with a learned potential, and not DFT, 4 runs (124 to 146 atoms): 40 to 138 s each on one shared H100.", "r²SCAN+rVV10 single point, with a search for lower electronic states, 9 runs (118 to 146 atoms): 389 to 812 s each on 16 vCPUs (AMD EPYC).", "r²SCAN+rVV10 search for a saddle in the DFT code, with the learned potential PET-MAD choosing the steps (146 atoms): 1,251 s on 16 vCPUs (AMD EPYC).", "rev-vdW-DF2 single point, with a search for lower electronic states, 9 runs (118 to 146 atoms): 142 to 351 s each on 16 vCPUs (AMD EPYC).", "optB88-vdW single point, with a search for lower electronic states, 9 runs (118 to 146 atoms): 157 to 544 s each on 16 vCPUs (AMD EPYC, Intel Xeon).", "rev-vdW-DF2 single point of a molecule in the DFT code, with a search for lower electronic states (6 atoms): 35 s on 8 vCPUs (AMD EPYC).", "optB88-vdW single point of a molecule in the DFT code, with a search for lower electronic states (6 atoms): 52 s on 8 vCPUs (AMD EPYC)."]}